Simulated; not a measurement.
{"formula": "SrB4S7", "space_group": "Pmn2_1", "property": "relaxed structure and formation energy", "method": {"name": "r²SCAN", "program": "dft", "known_error": "On compounds other than oxides and halides in our tests, it missed measured formation enthalpies by 0.06 eV per atom and volumes by 1.6% on average. Its competing phases and elements may have used any of our builds. Put on one zero, their energies agreed within 0.13 meV per atom in nine of ten, but about one magnetic run in fifty ended in another state."}, "notes": ["A learned potential took the relaxation's first steps, and DFT finished it. No distortion of lower symmetry was looked for, except any that an order of spins or orbitals brings, so the crystal may be unstable against one.", "The hull is built from a list of measured and predicted phases of these elements, in the same method. Most of those were relaxed by a learned potential and then loosely by DFT, which in a few left the potential's cell as it was.", "A label such as B1 counts that element's sites, in the structure's order.", "Our list of phases has no other structure of this formula, so none was compared.", "The gap in r²SCAN is typically 20 to 30% too narrow, by our tests."], "values": {"formation_energy_eV_per_atom": -0.835, "energy_above_hull_meV_per_atom": 15, "cohesive_energy_eV_per_atom": 4.77, "band_gap_eV": 3.22, "gap_is_direct": false, "least_direct_gap_eV": 3.23, "density_g_per_cm3": 3.04, "volume_Å3_per_atom": 16.16, "magnetic_order": "none", "dimensions_of_bonding": 3, "is_polar": true, "nearest_neighbours_Å": {"B–S": 1.89, "Sr–S": 3.13}, "neighbours": {"Sr": "12 S at 3.13 to 3.48 Å [SrS₁₂ anticuboctahedron]", "B1 and B2": "4 S at 1.89 to 2.02 Å", "S1, S2 and S3": "2 B at 1.89 to 1.92 Å (113 to 116° apart) and 2 Sr at 3.13 to 3.48 Å", "S4": "3 B (2 at 1.95 and 1 at 2.02 Å) and 1 Sr at 3.46 Å"}, "shortest_distances_of_other_pairs_Å": {"Sr–B": 3.79}, "lowest_mixture_of_other_formulas": [{"formula": "SrB2S4", "space_group": "P2_1/c", "share_of_atoms": 0.583, "formation_energy_eV_per_atom": -1.101, "structure_is_from": "the Materials Project"}, {"formula": "B2S3", "space_group": "Cm", "share_of_atoms": 0.417, "formation_energy_eV_per_atom": -0.5, "structure_is_from": "our own calculations"}], "energy_above_that_mixture_meV_per_atom": 15}, "structure": {"cell": {"a": 13.227, "b": 5.511, "c": 5.321}, "sites": [["Sr", "2a", 0, 0.1918, 0], ["B", "4b", 0.1232, 0.6716, 0.4073], ["B", "4b", 0.248, 0.1755, 0.4263], ["S", "2a", 0, 0.8172, 0.5263], ["S", "4b", 0.1252, 0.337, 0.5013], ["S", "4b", 0.1259, 0.7137, 0.0487], ["S", "4b", 0.2392, 0.8418, 0.549]], "relaxed_in": "r²SCAN", "before_relaxation": {"source": "a calculated one from the Alexandria database", "space_group": "Pmn2_1", "cell": {"a": 13.273, "b": 5.529, "c": 5.333}, "sites": [["Sr", "2a", 0, 0.1908, 0], ["B", "4b", 0.1232, 0.6718, 0.4057], ["B", "4b", 0.2479, 0.175, 0.4249], ["S", "2a", 0, 0.8166, 0.5245], ["S", "4b", 0.1252, 0.337, 0.4985], ["S", "4b", 0.126, 0.7153, 0.0474], ["S", "4b", 0.239, 0.8419, 0.5476]]}}, "notes_on_the_results": {"notes": ["Through its 12 S, Sr shares faces with 2 Sr, edges with 2 Sr and 8 B, and corners with 10 B. Through its 4 S, B1 shares edges with 2 Sr, and corners with 3 Sr and 5 B (B–S–B 112 to 116°). Through its 4 S, B2 shares edges with 2 Sr, and corners with 2 Sr and 6 B (B–S–B 112 to 115°).", "The formation energy is relative to fcc Sr (ferromagnetic in r²SCAN, unlike the real metal; the moments lower that metal by about 8 meV per Sr atom), α-rhombohedral B and orthorhombic S₈.", "The relaxed crystal is itself among the listed phases, one from Alexandria.", "No moments survive from a start with parallel spins.", "The band gap is indirect, from a point near k = (0.33, 0, 0.43) to Γ. The least direct gap lies at Γ. Here k is in the reciprocal axes of the conventional cell."]}, "run_times": {"relaxation_and_ground_state": ["The learned potential PET-MAD, first guess at the structure, which DFT may not use (24 atoms): 18 s on 4 vCPUs (AMD EPYC).", "r²SCAN single point (24 atoms, 24 k-points, spin-polarised): 30 s on 4 vCPUs (AMD EPYC).", "r²SCAN single point (24 atoms, 100 k-points): 12 s on 16 vCPUs (AMD EPYC).", "r²SCAN relaxation (24 atoms, 24 k-points, 5 steps): 13 s on 16 vCPUs (AMD EPYC).", "r²SCAN single point with band energies, 3 runs (24 atoms, 24 k-points): from 16 s (bands at 38 k-points) to 18 s (bands at 22 k-points) on 16 vCPUs (AMD EPYC), summing to 50 s.", "r²SCAN single point with band energies, 2 runs (24 atoms, 24 k-points): 41 s (bands at 14 k-points) and 49 s (bands at 18 k-points) on 4 vCPUs (AMD EPYC).", "Together these used 29 vCPU-minutes."]}}